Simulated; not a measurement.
{"series": "Pb adatoms on faces of W", "what_changes": "the face", "about": "These values are gathered from the members' own records, and the series may have further members that aren't given here. A pair of members is compared in the methods that have both. The methods disagree on it if two put it in opposite orders, each by more than any stated margin, and it's otherwise too close to tell if one is within that margin. Signs are counted likewise. A percentage is null where the mean size is within the margin. Agreement between methods doesn't show that they're right.", "quantities": [{"quantity": "barrier for hopping, in the easiest direction, in eV", "methods_and_checks": ["Plane-wave PAW in the DFT code. Sites and paths were searched on a learned potential that was corrected to each member's first method, and were converged in every semilocal one, while any hybrid's values are single points. A barrier for hopping is the highest saddle on the lowest route that was found from the adatom's lowest site to a copy of it, less that site's energy. On flat faces, mostly of metals, r²SCAN+rVV10's barriers have a median error of 26% against 87 measurements, which misses our mark of 20%."], "members": [{"member": "W(100)", "note": "Its own record lists a doubt.", "r²SCAN+rVV10": 0.868, "PBEsol": 0.865, "RPBE": 0.643}, {"member": "W(110)", "r²SCAN+rVV10": 0.329, "PBEsol": 0.327, "RPBE": 0.268}, {"member": "W(211)", "note": "Its own record lists a doubt.", "PBEsol": 0.243, "r²SCAN+rVV10": 0.267, "RPBE": 0.202}], "agreement": {"margin": 0.02, "all methods": {"on_each_member's_sign": {"agree": 3, "disagree": 0}, "on_each_pair's_order": {"agree": 3, "disagree": 0}}, "PBEsol against r²SCAN+rVV10": {"on_each_member's_sign": {"agree": 3, "disagree": 0}, "on_each_pair's_order": {"agree": 3, "disagree": 0}, "mean_difference": -0.00967, "mean_absolute_difference_as_percent_of_the_mean_size": 2.0, "mean_absolute_difference_in_changes_between_members_as_percent_of_their_mean_size": 3.7}, "RPBE against r²SCAN+rVV10": {"on_each_member's_sign": {"agree": 3, "disagree": 0}, "on_each_pair's_order": {"agree": 3, "disagree": 0}, "mean_difference": -0.117, "mean_absolute_difference_as_percent_of_the_mean_size": 24.0, "mean_absolute_difference_in_changes_between_members_as_percent_of_their_mean_size": 27.3}}}, {"quantity": "barrier for hopping, in any other direction, in eV", "methods_and_checks": ["Plane-wave PAW in the DFT code. Sites and paths were searched on a learned potential that was corrected to each member's first method, and were converged in every semilocal one, while any hybrid's values are single points. A barrier for hopping is the highest saddle on the lowest route that was found from the adatom's lowest site to a copy of it, less that site's energy. On flat faces, mostly of metals, r²SCAN+rVV10's barriers have a median error of 26% against 87 measurements, which misses our mark of 20%."], "members": [{"member": "W(100)", "note": "Its own record lists a doubt.", "r²SCAN+rVV10": 1.215, "PBEsol": 1.189, "RPBE": 0.92}, {"member": "W(211)", "note": "Its own record lists a doubt.", "PBEsol": 1.336, "r²SCAN+rVV10": 1.314, "RPBE": 1.08}], "agreement": {"margin": 0.02, "all methods": {"on_each_member's_sign": {"agree": 2, "disagree": 0}, "on_each_pair's_order": {"agree": 1, "disagree": 0}}, "PBEsol against r²SCAN+rVV10": {"on_each_member's_sign": {"agree": 2, "disagree": 0}, "on_each_pair's_order": {"agree": 1, "disagree": 0}, "mean_difference": -0.002, "mean_absolute_difference_as_percent_of_the_mean_size": 1.9, "mean_absolute_difference_in_changes_between_members_as_percent_of_their_mean_size": 48.5}, "RPBE against r²SCAN+rVV10": {"on_each_member's_sign": {"agree": 2, "disagree": 0}, "on_each_pair's_order": {"agree": 1, "disagree": 0}, "mean_difference": -0.265, "mean_absolute_difference_as_percent_of_the_mean_size": 20.9, "mean_absolute_difference_in_changes_between_members_as_percent_of_their_mean_size": 61.6}}}, {"quantity": "adsorption energy, in eV", "methods_and_checks": ["Plane-wave PAW in the DFT code. Sites and paths were searched on a learned potential that was corrected to each member's first method, and were converged in every semilocal one, while any hybrid's values are single points. An adsorption energy is from the clean slab and the free atom, and is negative where the atom binds. Against 26 measured adsorption energies of metal atoms, nearly all on metals, r²SCAN+rVV10's median error is 26% (0.53 eV; always guessing the measured median gives 15%), and it binds too strongly in 21. That misses our mark of 10%."], "members": [{"member": "W(100)", "note": "Its own record lists a doubt.", "r²SCAN+rVV10": -4.825, "PBEsol": -4.884, "RPBE": -3.888}, {"member": "W(110)", "r²SCAN+rVV10": -4.303, "PBEsol": -4.403, "RPBE": -3.591}, {"member": "W(211)", "note": "Its own record lists a doubt.", "PBEsol": -4.946, "r²SCAN+rVV10": -4.846, "RPBE": -3.999}], "agreement": {"margin": 0.02, "all methods": {"on_each_member's_sign": {"agree": 3, "disagree": 0}, "on_each_pair's_order": {"agree": 3, "disagree": 0}}, "PBEsol against r²SCAN+rVV10": {"on_each_member's_sign": {"agree": 3, "disagree": 0}, "on_each_pair's_order": {"agree": 3, "disagree": 0}, "mean_difference": -0.0863, "mean_absolute_difference_as_percent_of_the_mean_size": 1.9, "mean_absolute_difference_in_changes_between_members_as_percent_of_their_mean_size": 7.6}, "RPBE against r²SCAN+rVV10": {"on_each_member's_sign": {"agree": 3, "disagree": 0}, "on_each_pair's_order": {"agree": 3, "disagree": 0}, "mean_difference": 0.832, "mean_absolute_difference_as_percent_of_the_mean_size": 17.9, "mean_absolute_difference_in_changes_between_members_as_percent_of_their_mean_size": 41.4}}}]}